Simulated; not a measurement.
{"series": "RuCl*, on the clean faces of conductors", "what_changes": "the face", "about": "These values are gathered from the members' own records, and the series may have further members that aren't given here. A pair of members is compared in the methods that have both. The methods disagree on it if two put it in opposite orders, each by more than any stated margin, and it's otherwise too close to tell if one is within that margin. Signs are counted likewise. A percentage is null where the mean size is within the margin. Agreement between methods doesn't show that they're right.", "quantities": [{"quantity": "the energy of Ru(solid) + HCl(g) → RuCl* + 0.5 H2(g), in eV", "methods_and_checks": ["Plane-wave PAW DFT. rev-vdW-DF2 made the structures and vibrations, from starts that learned potentials proposed, and r²SCAN+rVV10, optB88-vdW and RPBE are single points on those structures. optB88-vdW is close kin to rev-vdW-DF2, so their agreement shows little, and RPBE has no dispersion, so it binds large fragments too weakly. A star marks what is adsorbed. Each fragment is alone in its cell on a clean face, where a film that grows is crowded and rough. Energies are electronic, with no zero-point energy unless they say so. Against 9 binding energies of H, O and small molecules on Ru, Rh and Ir, derived from measurements, the mean absolute error was 0.33 eV (29% of the mean size) in rev-vdW-DF2, 0.49 (43%) in r²SCAN+rVV10, 0.33 (29%) in optB88-vdW and 0.29 (25%) in RPBE. In rev-vdW-DF2, all of them were too strong. RPBE's error is mostly that of NH₃ and two alkanes, which it binds too weakly or not at all. In rev-vdW-DF2, 7 differences between them of over 0.2 eV (0.61 on average) were 25% off, and 100% had the right sign. So rev-vdW-DF2 missed our pass mark (0.2 eV and 25%, with differences under 50% off and 85% right in sign). Trends between faces are barely tested. No measured case had a halogen, a precursor or a large ligand, or was on Mo or a compound. In all 26 whole reactions that were checked against tabulated enthalpies (of metal halides, carbonyls and RuO₄), all four methods put the way from the gaseous precursor to the film too far uphill, by a mean 1.6 to 1.9 eV a molecule (47% to 57% of the mean size). Their spread doesn't show this error, and how it's shared among the steps is unknown."], "members": [{"member": "CsCl-type RuSi(110)", "rev-vdW-DF2": 0.28, "r²SCAN+rVV10": 0.16, "optB88-vdW": 0.15, "RPBE": 0.36}, {"member": "Ru(0001)", "rev-vdW-DF2": -0.28, "r²SCAN+rVV10": -0.38, "optB88-vdW": -0.4, "RPBE": -0.17}, {"member": "RuAl(100)", "rev-vdW-DF2": -0.46, "r²SCAN+rVV10": -0.24, "optB88-vdW": -0.67, "RPBE": -0.66}, {"member": "RuAl(110)", "rev-vdW-DF2": -0.15, "r²SCAN+rVV10": -0.19, "optB88-vdW": -0.26, "RPBE": -0.04}], "agreement": {"margin": 0.05, "all methods but RPBE": {"on_each_member's_sign": {"agree": 4, "disagree": 0}, "on_each_pair's_order": {"agree": 4, "disagree": 1, "too_close_to_tell": 1}}, "all methods": {"on_each_member's_sign": {"agree": 3, "disagree": 0, "too_close_to_tell": 1}, "on_each_pair's_order": {"agree": 4, "disagree": 1, "too_close_to_tell": 1}}, "r²SCAN+rVV10 against rev-vdW-DF2": {"on_each_member's_sign": {"agree": 4, "disagree": 0}, "on_each_pair's_order": {"agree": 4, "disagree": 1, "too_close_to_tell": 1}, "mean_difference": -0.01, "mean_absolute_difference_as_percent_of_the_mean_size": 41.0, "mean_absolute_difference_in_changes_between_members_as_percent_of_their_mean_size": 46.0}, "optB88-vdW against rev-vdW-DF2": {"on_each_member's_sign": {"agree": 4, "disagree": 0}, "on_each_pair's_order": {"agree": 6, "disagree": 0}, "mean_difference": -0.143, "mean_absolute_difference_as_percent_of_the_mean_size": 48.7, "mean_absolute_difference_in_changes_between_members_as_percent_of_their_mean_size": 13.2}, "RPBE against rev-vdW-DF2": {"on_each_member's_sign": {"agree": 3, "disagree": 0, "too_close_to_tell": 1}, "on_each_pair's_order": {"agree": 6, "disagree": 0}, "mean_difference": 0.025, "mean_absolute_difference_as_percent_of_the_mean_size": 42.7, "mean_absolute_difference_in_changes_between_members_as_percent_of_their_mean_size": 40.9}}}]}